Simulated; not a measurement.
{"formula": "Mn2Ga2S5", "space_group": "P-3m1", "property": "infrared spectrum", "method": {"name": "r²SCAN+rVV10, from the harmonic vibrations at Γ and the Born charges, with those charges from Berry phases, and with the electronic permittivity in PBEsol+U (U = 3.9 eV on Mn)", "program": "dft", "known_error": "In our tests of r²SCAN on 200 measured infrared and Raman lines of 41 crystals, half of the frequencies were within 1.6% and nine in ten within 7%, soft ones worst, but no intensity was compared with a measurement; none of those tests was on a magnet."}, "notes": ["By symmetry, the optical modes are 4A1g + 4Eg, seen in Raman spectra alone; and 4A2u + 4Eu, seen in infrared spectra alone.", "Only a few kinds of bond are examined in naming a mode's motion, so it may also stretch others.", "The magnetic order has less symmetry than the atoms, and the modes are averaged over its domains, so any splitting that it causes is left out.", "The lines are at their harmonic, transverse frequencies. Stability away from Γ wasn't calculated. Intensities are areas, averaged over directions and for a mole of the formula as it's written. A relative one has the largest as 100, and is null where symmetry forbids the line. Brackets give the direction of the field that is absorbed. Only the main shares of the kinetic energy are given.", "The remaining notes are on the crystal's structure and ground state.", "Without a U, the gap in r²SCAN+rVV10 of a compound with moments on an open d shell can be several times too narrow.", "r²SCAN+rVV10 can choose the wrong magnetic order, or give one to a crystal that really has none."], "caution": "Some of these results are doubtful; see the notes after them.", "structure": {"cell": {"a": 3.671, "c": 15.217}, "sites": [["Mn", "2d", "1/3", "2/3", 0.0985], ["Ga", "2d", "1/3", "2/3", 0.6698], ["S", "1a", 0, 0, 0], ["S", "2d", "1/3", "2/3", 0.3958], ["S", "2d", "1/3", "2/3", 0.8136]], "relaxed_in": "r²SCAN+rVV10", "starting_structure": "a calculated one from the Materials Project"}, "values": {"infrared_active_lines": 8, "strongest_line_cm-1": 279, "its_intensity_km_per_mol": 1002, "total_intensity_km_per_mol": 2949, "highest_polar_longitudinal_frequency_cm-1": 448, "lines": [{"frequency_cm-1": 40, "symmetry": "Eg", "relative_intensity": null, "raman_active": true, "kinetic_energy": "Ga 66%, S 31%"}, {"frequency_cm-1": 51, "symmetry": "Eu (⊥ c)", "relative_intensity": 0, "raman_active": false, "kinetic_energy": "Ga 36%, S 33%, Mn 32%"}, {"frequency_cm-1": 78, "symmetry": "Eg", "relative_intensity": null, "raman_active": true, "kinetic_energy": "Mn 61%, S 34%"}, {"frequency_cm-1": 87, "symmetry": "A1g", "relative_intensity": null, "raman_active": true, "kinetic_energy": "Ga 49%, S 40%"}, {"frequency_cm-1": 157, "symmetry": "Eu (⊥ c)", "relative_intensity": 29, "raman_active": false, "kinetic_energy": "S 96%"}, {"frequency_cm-1": 160, "symmetry": "A2u (∥ c)", "relative_intensity": 2, "raman_active": false, "kinetic_energy": "Mn 51%, S 32%, Ga 17%"}, {"frequency_cm-1": 208, "symmetry": "A1g", "relative_intensity": null, "raman_active": true, "kinetic_energy": "Mn 85%"}, {"frequency_cm-1": 209, "symmetry": "Eg", "relative_intensity": null, "raman_active": true, "kinetic_energy": "S 63%, Mn 36%"}, {"frequency_cm-1": 210, "symmetry": "Eu (⊥ c)", "relative_intensity": 95, "raman_active": false, "kinetic_energy": "S 62%, Mn 38%"}, {"frequency_cm-1": 272, "symmetry": "A2u (∥ c)", "relative_intensity": 33, "raman_active": false, "kinetic_energy": "S 80%, Mn 16%"}, {"frequency_cm-1": 279, "symmetry": "Eu (⊥ c)", "relative_intensity": 100, "raman_active": false, "kinetic_energy": "S 70%, Ga 30%", "motion": "stretches Ga–S"}, {"frequency_cm-1": 280, "symmetry": "Eg", "relative_intensity": null, "raman_active": true, "kinetic_energy": "S 71%, Ga 29%", "motion": "stretches Ga–S"}, {"frequency_cm-1": 305, "symmetry": "A2u (∥ c)", "relative_intensity": 0, "raman_active": false, "kinetic_energy": "S 74%, Ga 19%"}, {"frequency_cm-1": 310, "symmetry": "A1g", "relative_intensity": null, "raman_active": true, "kinetic_energy": "S 80%, Ga 17%"}, {"frequency_cm-1": 428, "symmetry": "A2u (∥ c)", "relative_intensity": 34, "raman_active": false, "kinetic_energy": "S 74%, Ga 26%", "motion": "stretches Ga–S"}, {"frequency_cm-1": 447, "symmetry": "A1g", "relative_intensity": null, "raman_active": true, "kinetic_energy": "S 70%, Ga 29%", "motion": "stretches Ga–S"}]}, "ground_state": {"method": "r²SCAN+rVV10", "program": "dft", "energy_above_hull_meV_per_atom": 14, "magnetic_order": "antiferromagnetic"}, "notes_on_the_results": {"notes": ["HSE06 gave no electronic permittivity. The response to a field didn't converge with the k-points of our usual mesh, and no finer one was run. So PBEsol stood in for HSE06, with a U of 3.9 eV on Mn. In our tests PBEsol+U's value was 8 to 34% above HSE06's in seven magnets, and 81% in one with a narrow gap, so it doesn't compare well with another crystal's in HSE06.", "The second strongest line, at 210 cm⁻¹, is 95% as strong as the strongest, so a small error could make them change places.", "The Born charges, as means over directions and each element's atoms, are 2.28 for Mn, 2.56 for Ga and −1.94 for S. A line's dipole needn't follow from the mean Born charges, since their principal values run from −2.70 to −1.15 for S.", "The remaining notes are on the crystal's structure and ground state.", "In its magnetic order, a distortion shifts atoms by up to 0.03 Å, which is averaged out in the structure that is given."]}, "run_times": {"this_property": ["r²SCAN+rVV10 finite-difference Γ-point phonons with their ground state (18 atoms, 75 k-points, spin-polarised): 27 min on 16 vCPUs (AMD EPYC).", "r²SCAN+rVV10 single point with Berry-phase polarisation, 19 runs (18 atoms, 600 k-points, spin-polarised): 6.8 to 20 min each on 16 vCPUs (AMD EPYC), summing to 3.6 h.", "HSE06 single point (18 atoms, 36 k-points, spin-polarised): 45 s on 16 vCPUs (AMD EPYC).", "HSE06 DFPT permittivity and Born charges with their ground state (18 atoms, 36 k-points, spin-polarised): 40 min on 32 vCPUs (AMD EPYC).", "PBEsol+U single point (18 atoms, 36 k-points, spin-polarised): 9 s on 4 vCPUs (AMD EPYC).", "PBEsol+U single point (18 atoms, 100 k-points, spin-polarised): 12 s on 16 vCPUs (AMD EPYC).", "PBEsol+U single point with band energies, 2 runs (18 atoms, 100 k-points, spin-polarised): 21 s (bands at 21 k-points) and 30 s (bands at 147 k-points) on 16 vCPUs (AMD EPYC).", "PBEsol+U DFPT permittivity and Born charges with their ground state (18 atoms, 75 k-points, 384-point k-mesh for the field's response in a reduced basis, spin-polarised): 8.8 min on 32 vCPUs (Intel Xeon).", "Together these used 92 vCPU-hours."]}}